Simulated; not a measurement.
{"formula": "MgB2C2", "space_group": "Pnnm", "property": "band gap", "method": {"name": "HSE06, without phonons or spin–orbit coupling, but for the values that name the coupling", "program": "dft", "known_error": "In our tests on 150 semiconductors to which it gave 1 to 4 eV, HSE06 missed the measured gap by 0.3 eV on average, and was up to about 1 eV too narrow in ionic ones."}, "notes": ["HSE06's band edges were sought on its k-mesh, at points where the ground state's bands lie at or near their edges, and where its own levels pointed to a narrower gap. So a place that symmetry doesn't fix is usually taken from those bands, and is only rough.", "Coordinates of k are in the reciprocal axes of the conventional cell."], "structure": {"cell": {"a": 4.617, "b": 7.204, "c": 2.766}, "sites": [["Mg", "2a", 0, 0, 0], ["B", "4g", 0.3817, 0.23, 0], ["C", "4g", 0.287, 0.7205, 0]], "relaxed_in": "r²SCAN", "starting_structure": "a calculated one from the Materials Project"}, "values": {"band_gap_eV": 2.25, "gap_type": "indirect", "valence_top_at": "Γ", "conduction_bottom_at": "near k = (0, 0, 0.25)", "least_direct_gap_eV": 2.61, "least_direct_gap_at": "Γ", "band_gap_with_spin_orbit_eV": 2.25}, "ground_state": {"method": "r²SCAN", "program": "dft", "energy_above_hull_meV_per_atom": 0, "band_gap_eV": 1.58, "magnetic_order": "none"}, "notes_on_the_results": {"notes": ["Spin–orbit coupling doesn't change the gap in r²SCAN on this structure, and so is taken not to change HSE06's."]}, "run_times": {"this_property": ["HSE06 single point with band energies (10 atoms, 96 k-points, bands at 3 k-points): 18 s on 16 vCPUs (Intel Xeon).", "r²SCAN+SOC single point with band energies (10 atoms, 96 k-points, with a search for the band edges): 37 s on 16 vCPUs (AMD EPYC).", "Together these used 15 vCPU-minutes.", "Of these, the runs added for a study of the band edges with spin–orbit coupling used 9.9 vCPU-minutes."]}}